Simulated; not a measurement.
{"formula": "NaH3Se2O6", "space_group": "P2_1/c", "property": "an insulator's gap by self-consistent GW, with excitons in the screening", "method": {"name": "QSGW with the vertex, starting from the crystal as relaxed in r²SCAN", "program": "VASP 6.6.1; our DFT code", "as_run": ["QSGW with the vertex, by VASP on top of our DFT code's G₀W₀, on the structure that r²SCAN relaxed in our DFT code, without spin–orbit coupling or phonons. Starting from HSE06, the levels and orbitals are iterated in both G and the screening, first plainly and then with the attraction between electrons and holes in the screening."], "by_quantity": ["band gap, least direct gap: QSGW with the vertex"], "in_general": "Quasiparticle self-consistent GW, with a vertex that adds the attraction between electrons and holes to its screening, and so removes most of plain QSGW's excess. A like method missed measured gaps by 0.3 eV on average over 101 crystals (Großmann and colleagues, 2025). Spin–orbit coupling and phonons, which both narrow gaps, are left out. Our DFT code calculates the first step and VASP the further cycles. Our own scripts extrapolate the first step in plane waves and k-points, add the cycles' change, corrected for their coarse mesh, and interpolate onto denser bands.", "caveats": ["The vertex's step is from 6 k-points, with 58 filled bands and 28 empty ones. The numerical error is about ±0.43 eV, its largest part from the vertex's bands and cycles.", "In the real crystal, each H lies in one of two places at random. Here a third of them lie midway between those places, and the rest in one of them."]}, "notes": ["QSGW with the vertex, by VASP on top of our DFT code's G₀W₀, on the structure that r²SCAN relaxed in our DFT code, without spin–orbit coupling or phonons. Starting from HSE06, the levels and orbitals are iterated in both G and the screening, first plainly and then with the attraction between electrons and holes in the screening.", "The attraction between electrons and holes makes the electrons screen more strongly, and that is what narrows the gap."], "values": {"band_gap_by_QSGW_with_the_vertex_in_eV": 8.33, "least_direct_gap_by_QSGW_with_the_vertex_in_eV": 8.46}, "structure": {"cell": {"a": 5.804, "b": 4.853, "c": 11.564, "beta": 118.19}, "sites": [["Na", "2a", 0, 0, 0], ["H", "2b", 0.5, 0, 0], ["H", "4e", 0.2774, 0.0424, 0.6653], ["Se", "4e", 0.3274, 0.6195, 0.832], ["O", "4e", 0.1463, 0.7089, 0.1936], ["O", "4e", 0.332, 0.6741, 0.4531], ["O", "4e", 0.3519, 0.2099, 0.6415]], "relaxed_in": "r²SCAN", "starting_structure": "a calculated one from the Materials Cloud three-dimensional crystals database, as copied in the data set Massive Atomic Diversity"}, "notes_on_the_results": {"notes": ["Band gap by QSGW with the vertex: 8.33 eV, indirect, from the zone-boundary point k = (0, 0.5, 0.5) to a point near k = (0.5, 0.19, 0). The least direct gap is 8.46 eV, at a point near k = (0.5, 0.24, 0). Here k is in the reciprocal axes of the conventional cell.", "Between the two edge states HSE06 gives a gap of 5.81 eV, one step of GW from it gives 7.78, QSGW gives 8.78 and QSGW with the vertex gives 8.33."], "on_the_method": {"uncertainty_of_the_calculation": {"band gap": "0.43 eV"}}}, "run_times": {"this_calculation": ["Our DFT code, G₀W₀@HSE06 quasiparticle energies with their ground state (24 atoms, 8 k-points, 732 bands, 100 eV screening cutoff): 76 s on 4 vCPUs (AMD EPYC).", "Our DFT code, G₀W₀@HSE06 quasiparticle energies with their ground state (24 atoms, 18 k-points, 732 bands, 100 eV screening cutoff): 29 s on 16 vCPUs (AMD EPYC).", "Our DFT code, G₀W₀@r²SCAN quasiparticle energies with their ground state, 3 runs (24 atoms, 2 k-points): from 14 s (732 bands, 100 eV screening cutoff) to 44 s (1,462 bands, 165 eV screening cutoff) on 4 vCPUs (AMD EPYC), summing to 80 s.", "Our DFT code, G₀W₀@r²SCAN quasiparticle energies with their ground state (24 atoms, 2 k-points, 2,813 bands, 260 eV screening cutoff): 29 s on 16 vCPUs (AMD EPYC).", "Our DFT code, r²SCAN single point with band energies, 2 runs (24 atoms, 36 k-points): 10 s (bands at 7 k-points) and 11 s (bands at 1 k-point) on 4 vCPUs."]}}